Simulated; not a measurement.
{"film": "Al3Sc", "face": "Al₃Sc(111)", "precursor": "Sc(N(CH3)2)3", "co_reactants": ["Al(N(CH3)2)3", "H2"], "about": "A calculated cycle of thermal atomic layer deposition (ALD), in growth on one face of the film itself, so it says nothing of nucleation on another material. Its values are calculated, and use a measurement only where they say so. The precursor and the process may never have been tried, and volatility wasn't calculated. * marks an adsorbed species, (g) a gas and (s) a solid. Formulas show which atoms are joined, and no multiple bonds.", "caveat": "In rev-vdW-DF2's tests of this slab with Cl, CO and an adatom, a finer k-mesh than the energies' moved an energy of adsorption by up to 0.03 eV (2.3%), a wider cell (where the site was the same) by 0.04 eV (2.8%), and more held layers by 0.11 eV (7.6%), where the percentages are of those energies' mean size.", "series": ["Thermal ALD on Al₃Sc(111) with Al(N(CH3)2)3 and then H2, in which the metal's precursor changes", "Thermal ALD on Al₃Sc(111) from Sc(N(CH3)2)3, in which the co-reactant changes", "Thermal ALD from Sc(N(CH3)2)3 and Al(N(CH3)2)3 and then H2, in which the film or its face changes"], "conditions": "Sc(N(CH3)2)3 at 10 Pa for 2 s, then Al(N(CH3)2)3 at 100 Pa for 10 s, then H2 at 100 Pa for 10 s, each followed by 5 s in vacuum. Single Sc(N(CH3)2)3 units are in equilibrium with larger molecules, which are taken to land as such units with no barrier. Single Al(N(CH3)2)3 units are in equilibrium with larger molecules, which are taken to land as such units with no barrier.", "method": {"slab": "The slab was cut from the crystal at rev-vdW-DF2's lattice (a = 4.094 Å), and is 7.3 Å thick, with its lowest 50% of atoms held and Al and Sc outermost. In rev-vdW-DF2 it had the lowest surface energy of 9 endings of 5 low-index faces that aren't polar, each in its smallest cell, at chemical potentials midway between those of the film's equilibria with its two neighbouring solids.", "dft": "Plane-wave PAW DFT in our DFT code. Each adsorbed fragment and each step was calculated alone on a slab about 11 to 14 Å wide. Learned potentials proposed poses and paths, and rev-vdW-DF2 gave the structures and the adsorbates' harmonic vibrations. r²SCAN+rVV10, optB88-vdW and RPBE are single points on those. optB88-vdW is close kin to rev-vdW-DF2, so their agreement shows little. RPBE has no dispersion, and can leave a molecule unbound on those structures, which acts as a false barrier to its landing, so its kinetics means little for bulky precursors.", "network": "The steps were listed by rule: the loss of each ligand, the scissions of small fragments, chosen transfers of H and of ligands, and the ways to volatile products. A step outside that list may be faster. A metal complex or silane that any of our cycles doses is taken only in the pose in which it lands, even where a step makes it on the face. Some have a form that is lower by 0.2 to about 2 eV, so such a step can be far too slow. A larger ligand breaks down only by the one or two routes that a rough search with the learned potential PET-MAD found easiest, and takes H in one order. That choice matters: for one Ru precursor, adding other cycles' carbon fragments cut the growth 7 to 600 times, and the precursor's own deposition thousands of times. The co-reactant by itself runs on all this cycle's steps, which depend on the precursor's ligands, so its own deposit, and whether growth counts as self-limited, can differ greatly between cycles on one face.", "rates": "Harmonic transition-state theory, on the adsorbates' own modes less a saddle's lowest, with those under 50 cm⁻¹ raised to that, and ideal gases with their full entropy. There's no tunnelling, and equivalent paths count once. Diffusion and a molecule's landing in its adsorbed state are assumed to have no barrier. An atom joins or leaves a solid, with no barrier, as a bare adatom. On a flat face a lone one usually lies well above the solid, so the last ligand may leave more easily at a real step or island. A metal atom can also do so with one of the face's O, as at a kink, and in a further run with one halogen. Either can give etching, which may or may not be real. Where DFT's layers of a compound film's own elements, or of Al or Zn, gather into islands, atoms also pass straight between those and the solids, which can speed etching as well as growth, though a step's values are a lone adatom's. Other atoms first have to leave theirs.", "simulation": "Our own mean-field rate equations, with 15 sites a nm² and nothing fitted to measurements, ran from the clean face for up to 100 cycles. Residues can go on building up for thousands, so even a growth that isn't marked as still changing may later fall, or stop. By-products never return, one with a metal, Si or B but no C or H leaves no faster than its vapour pressure in that functional allows (where it isn't also a reactant, and the calculated solids and 100 Pa of O2 can make it up; RPBE's is often many powers of ten above the others', and can give false etching), and the face keeps its structure. In a cycle, residues stay on top and block the face, and a solid that their chemical potentials favour is only noted. The precursor was also run by itself, on the steps that all its cycles on this face share, and once more with its metal's carbides, nitrides, oxides and phosphides free to grow and one atomic layer of the film within reach. Any carbon of its own can also become graphite, with no barrier, in a third such run, and in no other. In those three its own O, and its N except on a nitride, are crowded as its other fragments are. No other solid has a surface of its own, so the model can miss the growth of an oxide that ends a real window. The cycles ended sooner only where they repeated exactly, or were very slow to integrate. Any others are marked as still changing if their deposit varied by over 5% plus 0.005 atoms a nm² in the last 30, unless they swing. A swing's mean can depend on the time steps. The metal and each calculated compound of the film's two elements can grow, with no barrier to nucleation or to mixing, though a bare metal atom reaches a compound only through its pure solid, and one atomic layer of the earlier film can react in each cycle, or in the whole of a reactant's run by itself. Many windows rest on that depth. Bare foreign adatoms that are under 1e-20 a site name no solid, unless the face also holds islands of them, or bare carbon chains.", "crowding": "A fragment's binding weakens as in DFT's layers of it, or of one with the same two or more atoms other than H, and steeply beyond the densest, which a small cell can make too sharp for a large ligand. Any other, and NH3, is raised by the layer's spreading pressure times its van der Waals footprint, and if it's volatile by at most its binding. Any attraction in DFT's layers is left out, unless single atoms gather into islands. A gas with a calculated vapour pressure counts as volatile above 1e-4 Pa, a sharp switch that can itself start or stop the growth. Only this cycle's own layers lend their curves, so another cycle on this face may crowd the same fragment differently. A molecule that may lie on top of the layer takes almost no room, so one that evaporates slowly can pile up past a layer. A metal complex's saddle is raised as its reactants are, and any other by the mean of its two sides. There are no hydrogen bonds between unlike species, so NH3 and H2O are hindered too much. In 5678 of our rev-vdW-DF2 calculations of a fragment or a saddle in a layer of another, made after this rule was chosen, the mean rise was 0.52 eV, and 0.80 eV by this rule, whose mean error was 0.50 eV (77% of the rises' mean size). 40% of those layers were of O, CO, Cl or F, and 75% on pure metals. A full layer can jam, since a step's products need their whole size in it, which can give a false lack of growth. Growth can be very sensitive to those sizes: making one residue 7% smaller cut one cycle's a hundredfold, and giving fragments that differ only in H their own sizes, in place of one, moved some onsets by over 200 K, in several functionals alike. The model also assumes that H crowds only H, that bare metal atoms crowd only each other, that a co-reactant's own O, N, halogen, Si, B, Al or Zn species crowd only each other (but for O beside a halide or oxide precursor), and that all the rest crowd each other. In DFT's layers those groups do crowd each other. The assumption stands in for a real layer's defects and for reactions on top of it, so the groups' amounts can add up to more than a real face holds. One further run has a single group. Where a layer was calculated in two cells, and its lone fragment binds more strongly in the wider one than in the narrower, that gain is left out, as is any smaller repulsion."}, "checks_against_measurements": ["This model missed our pass mark against published processes (70% of each outcome right, and temperatures within 50 K, better than guessing their median and 75% in order). So did an earlier version, whose cases guided its changes. It ran at its own doses, on flat faces, and is fitted to no case, but wasn't built blind to any. Growth counted, self-limited or not, at any temperature that the paper tried, unless one foreign solid stayed favoured. The figures are rev-vdW-DF2's. Its new cases are too few for a pass. Of 6 processes that grew the metal, it grew it in 3, but all of those are just old cases with one more dose. In 6 that grew an oxide or a nitride, it grew no metal, but nothing else either. For 7 precursors, its temperatures of decomposition were a mean 219 K from the published ones (42% of the absolute temperature; +162 K with its sign), or 120 K (23%; +40 K) if their carbon can become graphite, against 85 K for guessing their median. Many of the published ones are only upper bounds, and one is disputed. On the old cases, which are no test of the changes, it grew the metal in 19 of the 24 that did (RPBE in 4, and rev-vdW-DF2 in 2 if every adsorbate crowds every other), and wrongly in 3 of the 11 that didn't. It was off by 78 K (16%; +58 K) in 18 lowest reported temperatures of growth, against 47 K for guessing, and by 267 K (50%; +255 K) in 8 of decomposition, or 126 K (24%; +37 K) with graphite, against 86 K. Temperatures outside 50 to 650 °C count as those ends, and without graphite 9 of the 15 precursors didn't decompose below 650 °C. Most of the processes that grew the metal burn the ligands of Ru, Rh or Ir, and none confirms the model's growth from a chloride, or of a silicide or an aluminide.", "Against the tabulated enthalpies of 26 whole reactions of 12 precursors (halides, carbonyls and RuO₄), for each molecule of precursor, the mean absolute error was 1.57 eV (47% of the mean size) in rev-vdW-DF2, 1.59 (47%) in r²SCAN+rVV10, 1.94 (57%) in optB88-vdW and 1.76 (52%) in RPBE. Every one was too far uphill in every method, so the methods' spread doesn't show this error. VASP repeated three of them in all but RPBE, and was a further 0.05 to 0.36 eV uphill (2% to 13% of the error). In rev-vdW-DF2, 93 differences between them of over 0.3 eV (5.1 on average) were 15% off, and 95% had the right sign. So rev-vdW-DF2 missed our pass mark (0.5 eV and 15%). For 3 that burn two precursors' ligands, the mean absolute error was 5.53 eV (8.9% of the mean size) in rev-vdW-DF2, 4.46 (7.1%) in r²SCAN+rVV10, 5.67 (9.1%) in optB88-vdW and 4.88 (7.8%) in RPBE. So rev-vdW-DF2 missed our pass mark (the same).", "Against 15 barriers of small molecules on Ru, Rh, Ir and NiAl, derived from measurements (three are those of functionals that match molecular beams, one of them RPBE), the mean absolute error was 0.41 eV (46% of the mean size) in rev-vdW-DF2, 0.50 (55%) in r²SCAN+rVV10, 0.35 (39%) in optB88-vdW and 0.16 (18%) in RPBE. On average rev-vdW-DF2 put the 7 from the gas 0.56 eV (77%) too low, the 5 splittings on the surface 0.29 eV (31%) too low and the 3 recombinations 0.28 eV (22%) too high. In rev-vdW-DF2, 29 differences between them of over 0.2 eV (0.87 on average) were 58% off, and 86% had the right sign. So rev-vdW-DF2 missed our pass mark (0.2 eV and 25%, with differences under 50% off and 85% right in sign). RPBE met it. Trends between faces are barely tested. No measured case had a halogen, a precursor or a large ligand, or was on Mo or a silicide.", "Against 9 binding energies of H, O and small molecules on Ru, Rh and Ir, derived from measurements, the mean absolute error was 0.33 eV (29% of the mean size) in rev-vdW-DF2, 0.49 (43%) in r²SCAN+rVV10, 0.33 (29%) in optB88-vdW and 0.29 (25%) in RPBE. In rev-vdW-DF2, all of them were too strong. RPBE's error is mostly that of NH₃ and two alkanes, which it binds too weakly or not at all. In rev-vdW-DF2, 7 differences between them of over 0.2 eV (0.61 on average) were 25% off, and 100% had the right sign. So rev-vdW-DF2 missed our pass mark (0.2 eV and 25%, with differences under 50% off and 85% right in sign). Trends between faces are barely tested. No measured case had a halogen, a precursor or a large ligand, or was on Mo or a compound."], "this_network": {"fragments": 55, "steps": {"with a saddle": 89}, "layers": 14}, "how_steps_are_given": "Each functional's list is the reaction energy and the barrier (electronic, in eV), and log10 of the rate constant per second at 200, 300 and 400 °C. All are for the bare face, and count from reactants that lie apart, so crowding changes them. A rate is the constant times each reactant's coverage, and a landing's is for one site at its dose's pressure. The bonds and the prefactor are rev-vdW-DF2's, and the prefactor goes with the electronic barrier at 300 °C. The lists of fastest steps rank only scissions, chosen transfers and desorption, and not additions or most other reverse steps, which may be faster.", "cycle": {"simulation": "rev-vdW-DF2's at 300 °C", "outcome": "self-limited growth, off the film's composition, with solid ScN favoured", "its last cycle's balance for each Sc atom, to two figures, without traces but with side reactions, which an endless supply of gas can make huge": "0.26 [Sc(N(CH3)2)3]2(g) + 0.48 Sc(N(CH3)2)3(g) → Sc(s) + 1.5 C2H4(g) + 3 HCN(g) + 4.5 H2(g)", "route": "One closed route along that cycle's net flows, for one unit of Sc. Others run beside it, so its net reaction needn't be the balance. On balance this route takes up no Al(N(CH3)2)3 and H2.", "net": {"reaction": "1/2 [Sc(N(CH3)2)3]2(g) → Sc(s) + 3/2 C2H4(g) + 3 HCN(g) + 9/2 H2(g)", "electronic energy, and free energy at 200, 300 and 400 °C with each gas at 1 bar, in eV": {"rev-vdW-DF2": [9.6, 2.67, 1.48, 0.29], "r²SCAN+rVV10": [10.49, 3.56, 2.37, 1.18], "optB88-vdW": [9.52, 2.59, 1.41, 0.21], "RPBE": [8.03, 1.1, -0.09, -1.28]}, "agreement": "The functionals disagree on the sign at 300 °C, where they differ by up to 2.46 eV, or 184% of its mean size.", "by_other_methods": {"about": "Enthalpy at 298 K, partly from measurement. The gases and the solid's free atoms are in each method, in Gaussians, with rev-vdW-DF2's vibrations. The atoms condense by their elements' measured enthalpies of sublimation (CRC Handbook, 2000), and a compound forms from its elements in rev-vdW-DF2. It has no spin–orbit coupling, whose lowering of a heavy atom would put deposition further downhill. No rate or simulation uses it. Against the tabulated enthalpies of 12 reductions of gaseous halides and oxides by H₂, the mean absolute error was 0.46 eV (20% of the mean size) in ωB97M-V, 0.55 (23%) in ωB97M(2) and 0.35 (15%) in CCSD(T). So ωB97M-V missed our pass mark (0.5 eV and 15%). On the 26 reactions by which the slabs' methods were checked, the mean absolute error was 0.72 eV (21% of the mean size) in ωB97M-V, 0.85 (25%) in ωB97M(2) and 0.32 (9.4%) in CCSD(T). On the 3 that burn ligands, the mean absolute error was 1.68 eV (2.7% of the mean size) in ωB97M-V, 1.68 (2.7%) in ωB97M(2) and 0.32 (2.1%) in CCSD(T) (on the 1 that gave a value). No scored case had Rh or Ir.", "enthalpy_at_25_°C_eV": {"ωB97M-V": 8.07, "ωB97M(2)": 7.95}}}, "doses": [{"dose": "Sc(N(CH3)2)3", "sum": "1/2 [Sc(N(CH3)2)3]2(g) → Sc(s) + 3 HCN(g) + 15/2 H2(g) + 3/2 C2*", "steps": [{"step": "[Sc(N(CH3)2)3]2(g) → 2 Sc(N(CH3)2)3*", "times": "1/2", "rev-vdW-DF2": [-3.09, 0.0, 3.6, 3.6, 3.6], "r²SCAN+rVV10": [-3.24, 0.0, 3.6, 3.6, 3.6], "optB88-vdW": [-3.27, 0.0, 3.6, 3.6, 3.6], "RPBE": [-0.07, 0.0, -6.4, -7.7, -9.3]}, {"step": "Sc(N(CH3)2)3* → Sc(CH3NCH2)(N(CH3)2)2* + H*", "rev-vdW-DF2": [-0.02, 0.75, 6.7, 7.8, 8.6], "r²SCAN+rVV10": [-0.12, 0.79, 6.2, 7.4, 8.3], "optB88-vdW": [0.06, 0.81, 6.0, 7.3, 8.1], "RPBE": [0.18, 0.91, 5.0, 6.4, 7.4], "bonds_at_the_saddle": "C–H 1.75 Å", "log10_prefactor": 14.4}, {"step": "Sc(CH3NCH2)(N(CH3)2)2* → Sc(N(CH3)2)2* + CH3NCH2*", "rev-vdW-DF2": [-0.26, 0.42, 8.5, 9.3, 9.9], "r²SCAN+rVV10": [-0.31, 0.44, 8.3, 9.1, 9.7], "optB88-vdW": [-0.23, 0.44, 8.4, 9.2, 9.8], "RPBE": [-0.18, 0.24, 10.4, 10.9, 11.2], "bonds_at_the_saddle": "Sc–N 3.30 Å", "log10_prefactor": 13.0}, {"step": "Sc(N(CH3)2)2* → Sc(CH3NCH2)(N(CH3)2)* + H*", "rev-vdW-DF2": [-0.03, 0.82, 5.8, 7.1, 8.0], "r²SCAN+rVV10": [-0.05, 0.89, 5.1, 6.5, 7.5], "optB88-vdW": [-0.02, 0.86, 5.4, 6.7, 7.7], "RPBE": [0.16, 0.94, 4.5, 6.0, 7.1], "bonds_at_the_saddle": "C–H 1.78 Å", "log10_prefactor": 14.3}, {"step": "Sc(CH3NCH2)(N(CH3)2)* → Sc(N(CH3)2)* + CH3NCH2*", "rev-vdW-DF2": [0.2, 1.0, 1.9, 3.8, 5.1], "r²SCAN+rVV10": [0.15, 1.1, 0.8, 2.9, 4.3], "optB88-vdW": [0.24, 1.0, 1.9, 3.8, 5.1], "RPBE": [0.24, 1.03, 1.6, 3.6, 4.9], "bonds_at_the_saddle": "Sc–C 2.81 Å", "log10_prefactor": 12.6}, {"step": "Sc(N(CH3)2)* → Sc(CH3NCH2)* + H*", "rev-vdW-DF2": [0.01, 0.9, 4.7, 6.2, 7.2], "r²SCAN+rVV10": [0.04, 1.02, 3.5, 5.2, 6.4], "optB88-vdW": [0.01, 0.91, 4.6, 6.1, 7.1], "RPBE": [0.17, 0.99, 3.8, 5.4, 6.6], "bonds_at_the_saddle": "C–H 1.86 Å", "log10_prefactor": 14.1}, {"step": "Sc(CH3NCH2)* → Sc* + CH3NCH2*", "rev-vdW-DF2": [0.44, 0.98, 2.2, 4.0, 5.3], "r²SCAN+rVV10": [0.44, 1.04, 1.6, 3.5, 4.8], "optB88-vdW": [0.45, 0.96, 2.4, 4.2, 5.4], "RPBE": [0.53, 1.08, 1.2, 3.1, 4.5], "bonds_at_the_saddle": "Sc–N 2.21 Å", "log10_prefactor": 12.6}, {"step": "CH3NCH2* → CH3NCH* + H*", "times": "3", "rev-vdW-DF2": [0.09, 0.61, 7.7, 8.7, 9.3], "r²SCAN+rVV10": [0.1, 0.67, 7.1, 8.2, 8.9], "optB88-vdW": [0.07, 0.63, 7.5, 8.5, 9.2], "RPBE": [0.13, 0.65, 7.3, 8.3, 9.0], "bonds_at_the_saddle": "C–H 1.62 Å", "log10_prefactor": 14.1}, {"step": "CH3NCH* → CH3N* + CH*", "times": "3", "rev-vdW-DF2": [-0.6, 0.8, 5.4, 6.7, 7.7], "r²SCAN+rVV10": [-0.79, 0.77, 5.6, 6.9, 7.9], "optB88-vdW": [-0.72, 0.73, 6.0, 7.3, 8.2], "RPBE": [-0.42, 0.94, 3.8, 5.5, 6.6], "bonds_at_the_saddle": "C–N 2.02 Å", "log10_prefactor": 13.7}, {"step": "CH3N* → CH2N* + H*", "times": "3", "rev-vdW-DF2": [0.66, 0.95, 4.4, 5.9, 7.0], "r²SCAN+rVV10": [0.74, 1.02, 3.7, 5.3, 6.4], "optB88-vdW": [0.65, 0.98, 4.1, 5.6, 6.7], "RPBE": [0.72, 1.02, 3.6, 5.3, 6.4], "bonds_at_the_saddle": "C–H 1.79 Å", "log10_prefactor": 14.2}, {"step": "CH2N* → HCN* + H*", "times": "3", "rev-vdW-DF2": [0.25, 1.0, 3.6, 5.1, 6.3], "r²SCAN+rVV10": [0.11, 1.0, 3.5, 5.1, 6.2], "optB88-vdW": [0.2, 1.02, 3.3, 4.9, 6.1], "RPBE": [0.44, 1.08, 2.7, 4.5, 5.7], "bonds_at_the_saddle": "C–H 1.59 Å", "log10_prefactor": 13.9}, {"step": "HCN* → HCN(g)", "times": "3", "rev-vdW-DF2": [1.74, 1.74, -1.3, 1.8, 4.1], "r²SCAN+rVV10": [1.94, 1.94, -3.4, 0.1, 2.6], "optB88-vdW": [1.8, 1.8, -2.0, 1.3, 3.6], "RPBE": [0.9, 0.9, 7.7, 9.3, 10.4], "log10_prefactor": 17.1}, {"step": "2 CH* → C2H2*", "times": "3/2", "rev-vdW-DF2": [-0.45, 0.61, 6.1, 7.3, 8.1], "r²SCAN+rVV10": [-0.24, 0.81, 3.9, 5.5, 6.5], "optB88-vdW": [-0.34, 0.67, 5.4, 6.7, 7.6], "RPBE": [-0.64, 0.54, 6.8, 7.9, 8.6], "bonds_at_the_saddle": "C–C 2.39 Å", "log10_prefactor": 12.6}, {"step": "C2H2* → CHC* + H*", "times": "3/2", "rev-vdW-DF2": [0.38, 1.45, -0.4, 2.0, 3.7], "r²SCAN+rVV10": [0.25, 1.52, -1.2, 1.4, 3.2], "optB88-vdW": [0.35, 1.47, -0.7, 1.8, 3.5], "RPBE": [0.59, 1.52, -1.3, 1.3, 3.1], "bonds_at_the_saddle": "C–H 1.57 Å", "log10_prefactor": 14.7}, {"step": "CHC* → C2* + H*", "times": "3/2", "rev-vdW-DF2": [-0.21, 0.88, 5.0, 6.4, 7.5], "r²SCAN+rVV10": [-0.19, 1.01, 3.7, 5.4, 6.5], "optB88-vdW": [-0.26, 0.89, 4.9, 6.4, 7.4], "RPBE": [-0.07, 0.99, 3.9, 5.5, 6.7], "bonds_at_the_saddle": "C–H 1.58 Å", "log10_prefactor": 14.2}, {"step": "2 H* → H2*", "times": "15/2", "note": "Its top is the highest of several saddles.", "rev-vdW-DF2": [0.59, 1.05, 2.3, 4.3, 5.6], "r²SCAN+rVV10": [0.71, 1.14, 1.3, 3.5, 4.9], "optB88-vdW": [0.6, 1.1, 1.8, 3.8, 5.2], "RPBE": [0.52, 1.03, 2.5, 4.4, 5.8], "bonds_at_the_saddle": "H–H 1.01 Å", "log10_prefactor": 13.5}, {"step": "H2* → H2(g)", "times": "15/2", "rev-vdW-DF2": [0.28, 0.28, 11.8, 12.1, 12.3], "r²SCAN+rVV10": [0.3, 0.3, 11.5, 11.9, 12.2], "optB88-vdW": [0.27, 0.27, 11.9, 12.2, 12.4], "RPBE": [0.09, 0.09, 13.0, 13.1, 13.1], "log10_prefactor": 14.6}, {"step": "Sc* → Sc(s)", "reaction_energy_eV": {"rev-vdW-DF2": -0.43, "r²SCAN+rVV10": -0.4, "optB88-vdW": -0.45, "RPBE": -0.41}}]}, {"dose": "H2", "sum": "3 H2(g) + 3/2 C2* → 3/2 C2H4(g)", "steps": [{"step": "H2(g) → H2*", "times": "3", "rev-vdW-DF2": [-0.28, 0.0, 5.8, 5.7, 5.7], "r²SCAN+rVV10": [-0.3, 0.0, 5.8, 5.7, 5.7], "optB88-vdW": [-0.27, 0.0, 5.8, 5.7, 5.7], "RPBE": [-0.09, 0.0, 4.9, 5.0, 5.1]}, {"step": "H2* → 2 H*", "times": "3", "note": "Its top is the highest of several saddles.", "rev-vdW-DF2": [-0.59, 0.46, 8.2, 8.9, 9.3], "r²SCAN+rVV10": [-0.71, 0.43, 8.6, 9.2, 9.6], "optB88-vdW": [-0.6, 0.5, 7.8, 8.5, 9.1], "RPBE": [-0.52, 0.52, 7.7, 8.4, 8.9], "bonds_at_the_saddle": "H–H 1.01 Å", "log10_prefactor": 12.9}, {"step": "C2* + H* → CHC*", "times": "3/2", "rev-vdW-DF2": [0.21, 1.09, 1.6, 3.6, 5.0], "r²SCAN+rVV10": [0.19, 1.19, 0.6, 2.8, 4.3], "optB88-vdW": [0.26, 1.14, 1.1, 3.2, 4.7], "RPBE": [0.07, 1.06, 1.9, 3.9, 5.3], "bonds_at_the_saddle": "C–H 1.58 Å", "log10_prefactor": 13.2}, {"step": "CHC* + H* → CH2C*", "times": "3/2", "rev-vdW-DF2": [-0.2, 0.81, 4.9, 6.5, 7.6], "r²SCAN+rVV10": [-0.03, 0.98, 3.1, 5.0, 6.3], "optB88-vdW": [-0.19, 0.87, 4.3, 5.9, 7.1], "RPBE": [-0.46, 0.67, 6.5, 7.8, 8.7], "bonds_at_the_saddle": "C–H 1.57 Å", "log10_prefactor": 13.6}, {"step": "CH2C* + H* → CH3C*", "times": "3/2", "rev-vdW-DF2": [0.08, 0.71, 5.3, 6.6, 7.6], "r²SCAN+rVV10": [0.12, 0.8, 4.3, 5.8, 6.9], "optB88-vdW": [0.1, 0.75, 4.8, 6.2, 7.2], "RPBE": [0.05, 0.75, 4.9, 6.3, 7.2], "bonds_at_the_saddle": "C–H 1.71 Å", "log10_prefactor": 12.9}, {"step": "CH3C* + H* → CH3CH*", "times": "3/2", "rev-vdW-DF2": [-0.52, 0.75, 5.8, 7.2, 8.2], "r²SCAN+rVV10": [-0.6, 0.81, 5.1, 6.7, 7.8], "optB88-vdW": [-0.47, 0.8, 5.2, 6.7, 7.8], "RPBE": [-0.62, 0.66, 6.8, 8.0, 8.9], "bonds_at_the_saddle": "C–H 1.71 Å", "log10_prefactor": 13.8}, {"step": "CH3CH* → CH2CH* + H*", "times": "3/2", "rev-vdW-DF2": [0.54, 1.08, 3.3, 5.0, 6.2], "r²SCAN+rVV10": [0.58, 1.16, 2.4, 4.3, 5.6], "optB88-vdW": [0.53, 1.11, 3.0, 4.7, 6.0], "RPBE": [0.71, 1.17, 2.3, 4.2, 5.6], "bonds_at_the_saddle": "C–H 1.71 Å", "log10_prefactor": 14.5}, {"step": "CH2CH* + H* → C2H4*", "times": "3/2", "rev-vdW-DF2": [-0.2, 0.81, 4.3, 5.8, 6.9], "r²SCAN+rVV10": [-0.21, 0.88, 3.6, 5.2, 6.4], "optB88-vdW": [-0.18, 0.85, 3.9, 5.5, 6.6], "RPBE": [-0.33, 0.76, 4.8, 6.3, 7.3], "bonds_at_the_saddle": "C–H 1.74 Å", "log10_prefactor": 13.0}, {"step": "C2H4* → C2H4(g)", "times": "3/2", "rev-vdW-DF2": [0.99, 0.99, 6.5, 8.3, 9.5], "r²SCAN+rVV10": [1.14, 1.14, 4.9, 6.9, 8.3], "optB88-vdW": [0.96, 0.96, 6.8, 8.5, 9.7], "RPBE": [0.26, 0.26, 13.0, 13.1, 13.1], "log10_prefactor": 17.0}]}]}, "competing_reactions": {"fastest_steps_of_each_reactant_and_ligand": {"Sc(N(CH3)2)3*": [{"step": "Sc(N(CH3)2)3* → Sc(CH3NCH2)(N(CH3)2)2* + H*", "values": "as above"}, {"step": "Sc(N(CH3)2)3* → Sc(N(CH3)2)2* + N(CH3)2*", "rev-vdW-DF2": [0.18, 0.74, 6.0, 7.3, 8.3], "r²SCAN+rVV10": [0.12, 0.74, 6.0, 7.3, 8.3], "optB88-vdW": [0.27, 0.82, 5.2, 6.6, 7.7], "RPBE": [0.24, 0.48, 8.8, 9.6, 10.2], "bonds_at_the_saddle": "Sc–N 3.93 Å", "log10_prefactor": 13.8}, {"step": "Sc(N(CH3)2)3* + H* → Sc(N(CH3)2)2* + HN(CH3)2*", "note": "Its top is the highest of several saddles.", "rev-vdW-DF2": [0.24, 1.01, 3.2, 5.1, 6.4], "r²SCAN+rVV10": [0.19, 1.06, 2.7, 4.6, 6.0], "optB88-vdW": [0.39, 1.1, 2.2, 4.3, 5.7], "RPBE": [0.05, 0.94, 4.0, 5.7, 7.0], "bonds_at_the_saddle": "Sc–N 2.13 Å, N–H 1.54 Å", "log10_prefactor": 14.0}, {"step": "Sc(N(CH3)2)3* → Sc(N(CH3)2)3(g)", "rev-vdW-DF2": [2.76, 2.76, -8.5, -3.6, -0.1], "r²SCAN+rVV10": [2.94, 2.94, -10.4, -5.2, -1.5], "optB88-vdW": [2.93, 2.93, -10.4, -5.1, -1.4], "RPBE": [0.75, 0.75, 12.9, 13.1, 13.1], "log10_prefactor": 20.7}], "Al(N(CH3)2)3*": [{"step": "Al(N(CH3)2)3* → Al(N(CH3)2)2* + N(CH3)2*", "rev-vdW-DF2": [0.03, 0.49, 7.8, 8.6, 9.3], "r²SCAN+rVV10": [0.04, 0.51, 7.6, 8.5, 9.1], "optB88-vdW": [0.08, 0.54, 7.2, 8.2, 8.9], "RPBE": [-0.18, 0.57, 7.0, 8.0, 8.7], "bonds_at_the_saddle": "Al–N 2.68 Å", "log10_prefactor": 13.0}, {"step": "Al(N(CH3)2)3* → Al(N(CH3)2)3(g)", "rev-vdW-DF2": [2.03, 2.03, -2.4, 1.2, 3.8], "r²SCAN+rVV10": [2.13, 2.13, -3.4, 0.4, 3.0], "optB88-vdW": [2.14, 2.14, -3.5, 0.3, 3.0], "RPBE": [0.32, 0.32, 13.0, 13.1, 13.1], "log10_prefactor": 19.1}], "H2*": [{"step": "H2* → H2(g)", "values": "as above"}, {"step": "H2* → 2 H*", "values": "as above"}], "N(CH3)2*": [{"step": "N(CH3)2* → CH3NCH2* + H*", "rev-vdW-DF2": [-0.46, 0.77, 6.2, 7.4, 8.2], "r²SCAN+rVV10": [-0.55, 0.83, 5.5, 6.8, 7.7], "optB88-vdW": [-0.45, 0.81, 5.7, 7.0, 7.8], "RPBE": [-0.24, 0.92, 4.6, 6.0, 7.0], "bonds_at_the_saddle": "C–H 1.75 Å", "log10_prefactor": 14.1}]}, "the_precursor_alone": {"about": "One dose and purge of the precursor on the clean face at 400 °C, in rev-vdW-DF2's simulation.", "gases_given_off_less_taken_up_per_nm2": {"H2(g)": 14, "[Sc(N(CH3)2)3]2(g)": -0.7, "Sc(N(CH3)2)3(g)": -0.15, "C2H4(g)": 0.054, "C2H2(g)": 0.029, "HCN(g)": 0.025, "CH3NCH2(g)": 0.014}, "left_on_each_nm2": {"N*": 4.6, "C2*": 4.2, "C*": 0.7, "Al*": 0.072}, "one_of_its_routes": "4 Al3Sc(s) + [Sc(N(CH3)2)3]2(g) → 6 ScAl2(s) + 18 H2(g) + 6 C2* + 6 N*", "steps": [{"step": "[Sc(N(CH3)2)3]2(g) → 2 Sc(N(CH3)2)3*", "values": "as above"}, {"step": "Sc(N(CH3)2)3* → Sc(CH3NCH2)(N(CH3)2)2* + H*", "times": "2", "values": "as above"}, {"step": "Sc(CH3NCH2)(N(CH3)2)2* → Sc(N(CH3)2)2* + CH3NCH2*", "times": "2", "values": "as above"}, {"step": "Sc(N(CH3)2)2* → Sc(CH3NCH2)(N(CH3)2)* + H*", "times": "2", "values": "as above"}, {"step": "Sc(CH3NCH2)(N(CH3)2)* → Sc(N(CH3)2)* + CH3NCH2*", "times": "2", "values": "as above"}, {"step": "Sc(N(CH3)2)* → Sc(CH3NCH2)* + H*", "times": "2", "values": "as above"}, {"step": "Sc(CH3NCH2)* → Sc* + CH3NCH2*", "times": "2", "values": "as above"}, {"step": "CH3NCH2* → CH3NCH* + H*", "times": "6", "values": "as above"}, {"step": "CH3NCH* → CH3N* + CH*", "times": "6", "values": "as above"}, {"step": "CH3N* → CH2N* + H*", "times": "6", "values": "as above"}, {"step": "CH2N* → HCN* + H*", "times": "6", "values": "as above"}, {"step": "HCN* → CH* + N*", "times": "6", "rev-vdW-DF2": [-0.53, 0.59, 7.3, 8.4, 9.1], "r²SCAN+rVV10": [-0.58, 0.62, 7.1, 8.2, 9.0], "optB88-vdW": [-0.65, 0.53, 8.0, 9.0, 9.6], "RPBE": [-0.47, 0.72, 6.0, 7.3, 8.2], "bonds_at_the_saddle": "C–N 2.14 Å", "log10_prefactor": 13.6}, {"step": "2 CH* → C2H2*", "times": "6", "values": "as above"}, {"step": "C2H2* → CHC* + H*", "times": "6", "values": "as above"}, {"step": "CHC* → C2* + H*", "times": "6", "values": "as above"}, {"step": "2 H* → H2*", "times": "18", "values": "as above"}, {"step": "H2* → H2(g)", "times": "18", "values": "as above"}, {"step": "Sc* → Sc(s)", "times": "2", "values": "as above"}, {"step": "Al3Sc(s) → ScAl2(s) + Al*", "times": "4", "reaction_energy_eV": {"rev-vdW-DF2": 0.48, "r²SCAN+rVV10": 0.39, "optB88-vdW": 0.41, "RPBE": 0.42}}, {"step": "1/2 Sc(s) + Al* → 1/2 ScAl2(s)", "times": "4", "reaction_energy_eV": {"rev-vdW-DF2": -0.8, "r²SCAN+rVV10": -0.86, "optB88-vdW": -0.74, "RPBE": -0.82}}]}, "by_thermodynamics": {"about": "Each reactant's most favourable overall reaction by itself or with the film, whatever its rate, among the calculated solids and this network's gases, by rev-vdW-DF2's free energy at 300 °C.", "Sc(N(CH3)2)3": {"reaction": "16/3 Al3Sc(s) + [Sc(N(CH3)2)3]2(g) → 4 Al4C3(s) + 4/3 ScH2(s) + 6 ScN(s) + 50/3 H2(g)", "electronic energy, and free energy at 200, 300 and 400 °C with each gas at 1 bar, in eV": {"rev-vdW-DF2": [-13.16, -24.7, -26.25, -27.86], "r²SCAN+rVV10": [-14.55, -26.09, -27.64, -29.25], "optB88-vdW": [-15.9, -27.44, -28.99, -30.6], "RPBE": [-5.97, -17.51, -19.07, -20.67]}, "agreement": "The functionals agree on the sign at 300 °C, where they differ by up to 9.92 eV, or 39% of its mean size."}, "Al(N(CH3)2)3": {"reaction": "5 Al3Sc(s) + [Al(N(CH3)2)3]2(g) → 4 Al4C3(s) + AlN(s) + 5 ScN(s) + 18 H2(g)", "electronic energy, and free energy at 200, 300 and 400 °C with each gas at 1 bar, in eV": {"rev-vdW-DF2": [-10.71, -23.68, -25.5, -27.38], "r²SCAN+rVV10": [-11.86, -24.83, -26.65, -28.53], "optB88-vdW": [-13.3, -26.26, -28.09, -29.96], "RPBE": [-4.86, -17.83, -19.65, -21.53]}, "agreement": "The functionals agree on the sign at 300 °C, where they differ by up to 8.44 eV, or 34% of its mean size."}, "H2": "none"}, "decomposition_in_the_gas": {"method": "Single points in Gaussian bases in our DFT code, on PBE0-D3(BJ) structures, for the single steps that a search with the learned potential OrbMol-v2 found likeliest. Saddles have transition-state theory's rates, and bonds that break without one a ceiling, from rejoining at every collision. The rates are for 10 Pa of the vapour in 100 Pa of N2, and are forward ones alone, so less is lost where the products rejoin. Surfaces, chains and routes of several steps aren't counted, and can be far faster. Against 5 measured rates of silanes' and aluminium alkyls' eliminations at high pressure, the rates were off by a mean factor of 18.1 in ωB97M-V, 19.8 in PBE0-D3(BJ) and 86.0 in r²SCAN-D4. As free-energy barriers, in ωB97M-V, 8 differences between them of over 0.2 eV (0.68 on average) were 29% off, and 100% had the right sign. So ωB97M-V missed our pass mark (tenfold, with differences under 50% off and 85% right in sign). No transition metal's rate was checked, nor the slowing at low pressure. These rates aren't in the simulation.", "Sc(N(CH3)2)3": {"fastest_at_400_°C": "Sc(N(CH3)2)3 → ScH(N(CH3)2)2 + CH3NCH2", "doubts": ["These are the rates of the route through single Sc(N(CH3)2)3 alone, and neither the vapour's rate nor a ceiling on it: at 300 °C it's mostly oligomers, which may decompose far faster by themselves."], "log10 of the calculated channels' forward rate per second at 200, 300 and 400 °C": {"ωB97M-V": [-8.9, -2.8, 1.4], "PBE0-D3(BJ)": [-10.2, -3.9, 0.6], "r²SCAN-D4": [-9.3, -3.1, 1.2], "ωB97M(2)": [-10.0, -3.7, 0.7], "CCSD(T)": [-9.9, -3.6, 0.8]}, "notes_on_the_results": {"doubts": ["The splitting of Sc2(N(CH3)2)6 isn't counted as decomposition. In ωB97M-V, under 0.1% of the formula units in 10 Pa are single Sc(N(CH3)2)3 at 100 °C, and under 0.1% at 400 °C. The total lacks their reactions with each other, and the oligomers' own channels."]}}, "Al(N(CH3)2)3": {"fastest_at_400_°C": "Al(N(CH3)2)3 → AlH(N(CH3)2)2 + CH3NCH2", "doubts": ["These are the rates of the route through single Al(N(CH3)2)3 alone, and neither the vapour's rate nor a ceiling on it: at 300 °C it's mostly oligomers, which may decompose far faster by themselves.", "Some of these results are doubtful; see the notes after them."], "log10 of the calculated channels' forward rate per second at 200, 300 and 400 °C": {"ωB97M-V": [-10.5, -5.0, -1.2], "PBE0-D3(BJ)": [-9.6, -4.3, -0.5], "r²SCAN-D4": [-8.3, -3.2, 0.4], "ωB97M(2)": [-10.5, -5.0, -1.2], "CCSD(T)": [-10.8, -5.3, -1.4]}, "notes_on_the_results": {"doubts": ["The splitting of Al2(N(CH3)2)6 isn't counted as decomposition. In ωB97M-V, under 0.1% of the formula units in 10 Pa are single Al(N(CH3)2)3 at 100 °C, and 16.8% at 400 °C. The total lacks their reactions with each other, and the oligomers' own channels."]}}, "H2": {"fastest_at_400_°C": "H2 → 2 H", "log10 of a ceiling on the calculated channels' forward rate per second at 200, 300 and 400 °C": {"ωB97M-V": [-39.8, -31.6, -25.8], "PBE0-D3(BJ)": [-38.0, -30.1, -24.5], "r²SCAN-D4": [-39.4, -31.3, -25.6], "ωB97M(2)": [-39.8, -31.6, -25.8], "CCSD(T)": [-40.2, -31.9, -26.1]}}}}, "simulated_growth": {"about": "Simulated every 25 °C. Growth is the metal's atoms a nm² in the last cycle, and counts from 0.15. It's unlimited, as in chemical vapour deposition, if it's over 30 or if a dose of the precursor by itself still deposits over a quarter as much after 200 to 1,900 s of it, on the shared steps, which lack any traps or routes that this cycle's add. That deposit may then still be changing, by tenfold or more. What one reactant deposits otherwise is named at about that share, and etching is a net loss of the metal. Such rates assume an endless supply of gas. Self-limited growth needn't be saturated, since the cycle may clear the residues that stop a reactant by itself. A window is where growth is self-limited, the metal's share of the deposit is within 9 at.% of the film's, the precursor doesn't go on depositing with its residues, and no foreign solid is named. One is named only if it's favoured at the end of every dose (in unlimited growth, of the precursor's), among the elements and the incomplete set of compounds, nearly all binary, that were calculated. The face also has to hold over one atom a nm² of each of its foreign elements, even if only in whole ligands, so a solid may be favoured within a window too. Of several, the one that gains most for each of its atoms is named, though another may be more stable. Wherever growth passed those tests as self-limited, up to five cycles were also run with the precursor's dose 100 times as long, and likewise with that of any co-reactant with Al or Zn. The precursor's part of a deposit is its metal, and that co-reactant's is all the rest. Unless that part was then under 4.5 atoms a nm², or under 7.5 times the usual growth, whole runs followed with the dose 10 and 100 times as long, and one that swings gives its mean. A rise from one length to the next is steep if each usual dose's length adds over 0.15 atoms a nm², and over a quarter of the usual growth. Growth doesn't count as self-limited where that part passes 45 atoms a nm² (80 for the precursor on a metal, with a co-reactant of Si or B, or with one of Al or Zn where the precursor alone deposits under 0.15) with or after a steep rise, even if it then levels off. Where the hundredfold dose gave under 45, but over 13.5 and over 22.5 times the usual growth, a dose 1,000 times as long was run too, which counts only if its own rise is steep. All those runs start from the clean face, which a longer dose can poison sooner, so a rise can be missed. The amounts are given up to 400 °C, and not for the further runs. All four functionals put every checked deposition from a halide, a carbonyl or RuO4 too far uphill, by about half of its enthalpy's mean size, so a lack of growth, or etching, may be false even where they agree.", "doubt": "Any metal from the precursor by itself grows at this compound face's rates, though it would soon cover the face, so such growth may be false. The precursor's carbon has no sink in the model's main runs, so any that stays shuts the face, and limits the growth by assumption. A lack of deposition by the precursor alone, or a window's upper end, is therefore no sign that it's stable. In the other limit, if its carbon can also become graphite with no barrier, which may be too easy, the precursor alone first goes on depositing at 550 °C in rev-vdW-DF2. Only bare C atoms and chains become graphite, so any other fragments can jam the face, and delay that by over 100 K. Growth counts as self-limited at 550 to 575 °C in rev-vdW-DF2; 625 °C in optB88-vdW, but may not be saturated, since at up to 100 K less the deposit rises steeply with a longer dose. At 225 °C in r²SCAN+rVV10, where no growth is given, Sc starts to deposit within 200 more cycles, though perhaps not as the pure film. A functional was run so long at one temperature at most, so growth may start late at others too. Near or below the simulated amounts of C* and N*, DFT's layers rebuild the face or react, so their saturation is unsure, and a real face may go on reacting.", "rev-vdW-DF2": {"outcomes": {"50 °C": "no growth of Al3Sc, with solid AlN favoured", "75 to 100 °C": "no growth of Al3Sc, with solid ScN favoured", "125 °C": "no growth of Al3Sc, with solid AlN favoured", "150 °C": "no growth of Al3Sc, with solid ScN favoured", "175 to 500 °C": "self-limited growth, off the film's composition, with solid ScN favoured", "525 °C": "growth, off the film's composition, with solid ScN favoured; the deposit rises steeply with a longer dose of Al(N(CH3)2)3, to several layers", "550 to 575 °C": "self-limited growth, off the film's composition, with solid ScN favoured", "625 to 650 °C": "the cycles deposit an excess of the co-reactant's metal, off the film's composition, with solid AlN favoured; the co-reactant by itself, from the clean face, goes on depositing its own metal"}, "°C": [100, 150, 200, 250, 300, 350, 400], "Sc in a cycle": [0, 0.076, 0.56, 2.4, 2.1, 1.4, 0.85], "Al in a cycle": [0, 0, 0, 0, 0, 0, 0], "Sc from the precursor alone, with no sink for its carbon": [0, 0, 0, 0, 0, 0, 0], "Sc from the precursor alone, if its residues can form solids, and its carbon graphite, with no barrier": [0, 0.019, 0, 0.0078, 0, 0, 0], "still_changing_in_the_last_cycle": "125 to 175 °C", "C left in broken ligands by its first dose": [6.0, 8.7, 9.0, 9.2, 9.2, 9.1, 9.1], "at_150_°C_where_the_cycles_give_no_growth": {"left_on_each_nm2": {"N*": 16, "CH3N*": 4.5, "CH2*": 1.4, "C*": 1.1}, "most_limiting_step": "HCN* → HCN(g), in the dose and purge of Sc(N(CH3)2)3. Its barrier on the bare face is 1.74 eV. Made ten times faster both ways, it raises the growth a few cycles later from 0.076 to 0.17, the most of 24 tried that pile up no residue. Over the last 20 of 200 more cycles the mean growth is 0.16 with that haste, and 0.073 without."}}, "r²SCAN+rVV10": {"°C": [100, 150, 200, 250, 300, 350, 400], "Sc in a cycle": [0, 0, 0, 0.55, 1.9, 3.0, 2.9], "Al in a cycle": [0, 0, 0, 0, 0, 0, 0], "Sc from the precursor alone, with no sink for its carbon": [0.011, 0, 0, 0, 0, 0, 0], "Sc from the precursor alone, if its residues can form solids, and its carbon graphite, with no barrier": [0.011, 0, 0.022, 0, 0.022, 0, 0], "still_changing_in_the_last_cycle": "150 and 200 to 225 °C", "earlier_cycles_that_did_grow_where_the_last_doesn't,_if_ten_or_more": {"200 °C": 35, "225 °C": 48}, "C left in broken ligands by its first dose": [5.8, 7.6, 8.5, 8.8, 9.0, 8.9, 8.8], "at_225_°C_where_the_cycles_give_no_growth": {"left_on_each_nm2": {"N*": 16, "Sc*": 8.4, "C*": 7.4, "CH2*": 0.77}, "Sc in a cycle, as the mean of the last 20 of 200 more": 0.17, "most_limiting_step": "2 C* → C2*, in the dose and purge of H2. Its barrier on the bare face is 1.87 eV. Made ten times faster both ways, it raises the growth a few cycles later from 0.075 to 0.19, the most of 34 tried that pile up no residue. Over the last 20 of 200 more cycles the mean growth is 0.3 with that haste, and 0.17 without."}}, "optB88-vdW": {"outcomes": {"50 to 100 °C": "no growth of Al3Sc, with solid AlN favoured", "125 to 425 °C": "no growth of Al3Sc, with solid ScN favoured", "450 to 500 °C": "self-limited growth, off the film's composition, with solid ScN favoured", "525 to 600 °C": "growth, off the film's composition, with solid ScN favoured; the deposit rises steeply with a longer dose of Al(N(CH3)2)3, to several layers", "625 °C": "self-limited growth, off the film's composition, with solid ScN favoured", "650 °C": "the cycles deposit an excess of the co-reactant's metal, off the film's composition, with solid AlN favoured"}, "°C": [100, 150, 200, 250, 300, 350, 400], "Sc in a cycle": [0, 0.052, 0.031, 0.11, 0.07, 0.072, 0.11], "Al in a cycle": [0, 0, 0, 0, 0, 0, 0], "Sc from the precursor alone, with no sink for its carbon": [0, 0, 0, 0, 0, 0, 0], "Sc from the precursor alone, if its residues can form solids, and its carbon graphite, with no barrier": [0, 0.017, 0, 0.014, 0, 0, 0], "still_changing_in_the_last_cycle": "200 to 250 and 375 to 450 °C", "C left in broken ligands by its first dose": [5.9, 8.6, 8.9, 9.2, 9.2, 9.1, 9.1], "at_400_°C_where_the_cycles_give_no_growth": {"left_on_each_nm2": {"N*": 16, "C2*": 5.3, "C*": 2.3, "Sc*": 0.17}, "most_limiting_step": "C2H2* → C2H2(g), in the dose and purge of H2. Its barrier on the bare face is 2.35 eV. Made ten times faster both ways, it raises the growth a few cycles later from 0.11 to 0.36, the most of 20 tried that pile up no residue. Over the last 20 of 200 more cycles the mean growth is 0.37 with that haste, and 0.11 without."}}, "RPBE": {"outcomes": {"50 to 125 °C": "no growth of Al3Sc", "150 °C": "no growth of Al3Sc, with solid ScH2 favoured", "175 °C": "no growth of Al3Sc", "200 to 250 °C": "no growth of Al3Sc; the precursor by itself deposits more if its residues can form Sc2C", "275 to 350 °C": "self-limited growth, off the film's composition; the precursor by itself deposits more if its residues can form Sc2C", "375 to 450 °C": "self-limited growth, off the film's composition, with solid ScN favoured; the precursor by itself deposits more if its residues can form Sc2C", "475 to 575 °C": "self-limited growth, off the film's composition; the precursor by itself deposits more if its residues can form Sc2C", "600 to 650 °C": "growth, off the film's composition; the co-reactant by itself, from the clean face, goes on depositing its own metal; the precursor by itself deposits more if its residues can form Sc2C"}, "°C": [100, 150, 200, 250, 300, 350, 400], "Sc in a cycle": [0, 0.019, 0.14, 0.14, 0.43, 0.92, 1.9], "Al in a cycle": [0, 0.0063, 0.012, 0.024, 0.035, 0.045, 0.051], "Sc from the precursor alone, with no sink for its carbon": [0.013, 0.019, 0.015, 0, 0.02, 0.015, 0.015], "the same if its residues can form solids": [0.013, 0.019, 0.64, 3.5, 5.1, 4.1, 3.2], "Sc from the precursor alone, if its residues can form solids, and its carbon graphite, with no barrier": [0.013, 0.019, 0.68, 3.5, 5.2, 4.1, 3.2], "atoms from Al(N(CH3)2)3 alone, in one dose after a long exposure of the clean face": [0, 0, 0, 0, 0.04, 0.064, 0.097], "still_changing_in_the_last_cycle": "200 °C", "earlier_cycles_that_did_grow_where_the_last_doesn't,_if_ten_or_more": {"200 °C": 87, "225 °C": 18}, "C left in broken ligands by its first dose": [0.011, 0.042, 0.079, 0.098, 0.15, 0.13, 0.15], "at_250_°C_where_the_cycles_give_no_growth": {"left_on_each_nm2": {"Sc*": 6.4, "C*": 0.88, "N*": 0.14}, "most_limiting_step": "Sc(N(CH3)2)3* → Sc(N(CH3)2)2* + N(CH3)2*, in the dose and purge of Sc(N(CH3)2)3. Its barrier on the bare face is 0.48 eV. Made ten times faster both ways, it raises the growth a few cycles later from 0.14 to 0.51, the most of 19 tried that pile up no residue. Over the last 20 of 200 more cycles the mean growth is 0.51 with that haste, and 0.14 without."}}, "rev-vdW-DF2, if every adsorbate crowds every other": {"50 to 75 °C": "no growth of Al3Sc, with solid AlN favoured", "100 to 300 °C": "no growth of Al3Sc, with solid ScN favoured", "325 to 450 °C": "no growth of Al3Sc, with solid AlN favoured", "475 to 500 °C": "no growth of Al3Sc, with solid AlN favoured; the co-reactant by itself, from the clean face, goes on depositing its own metal", "525 °C": "the cycles deposit an excess of the co-reactant's metal, with solid AlN favoured; the co-reactant by itself, from the clean face, goes on depositing its own metal", "550 °C": "unlimited growth, with solid ScN favoured; the co-reactant by itself, from the clean face, goes on depositing its own metal", "575 to 600 °C": "unlimited growth, with solid ScN favoured; the co-reactant by itself, from the clean face, goes on depositing its own metal; the precursor by itself deposits more if its residues can form Sc2C3", "625 to 650 °C": "unlimited growth, with solid ScN favoured; a dose converts or removes nearly all of the main solid within reach, so the amounts may depend on that assumed depth; the co-reactant by itself, from the clean face, goes on depositing its own metal; the precursor by itself deposits more if its residues can form Sc2C3"}}, "one_simulated_cycle": {"about": "Cycle 100 of rev-vdW-DF2's simulation at 300 °C, on each nm². Only the largest amounts are given.", "doses": [{"dose": "Sc(N(CH3)2)3", "gases_given_off_less_taken_up": {"H2(g)": 15, "HCN(g)": 6.1, "Sc(N(CH3)2)3(g)": -0.99, "[Sc(N(CH3)2)3]2(g)": -0.54, "CH3NCH2(g)": 0.058, "C2H4(g)": 0.015}, "left_after_its_purge": {"N*": 16, "C2*": 6.2, "Sc*": 5.7, "C*": 1.1}, "change_in_solids": {"Sc(s)": 2.1}}, {"dose": "Al(N(CH3)2)3", "gases_given_off_less_taken_up": {}, "left_after_its_purge": {"N*": 16, "C2*": 6.2, "Sc*": 5.7, "C*": 1.1}, "change_in_solids": {}}, {"dose": "H2", "gases_given_off_less_taken_up": {"H2(g)": -6.2, "C2H4(g)": 3.0, "HCN(g)": 0.055, "CH4(g)": 0.019, "C2H2(g)": 0.017}, "left_after_its_purge": {"N*": 16, "Sc*": 5.7, "C*": 3.4, "C2*": 1.9}, "change_in_solids": {}}]}, "simulated_window_up_to_400_°C": {"rev-vdW-DF2": "none", "r²SCAN+rVV10": "none", "optB88-vdW": "none", "RPBE": "none", "agreement": "No functional has one.", "rev-vdW-DF2, if every adsorbate crowds every other": "none", "self-limited growth, without the window's other conditions": {"rev-vdW-DF2": "175 to 400 °C", "r²SCAN+rVV10": "250 to 400 °C", "optB88-vdW": "none", "RPBE": "275 to 400 °C"}}}